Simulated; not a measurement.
{"formula": "NiVO3", "space_group": "P-1", "property": "spontaneous polarisation and its reversal", "method": {"name": "the symmetry of the structure as r²SCAN+U (U = 2.4 eV on Ni and 1 eV on V) relaxed it, within 0.03 Å", "program": "dft", "known_error": "A shallow polar well can be lost in this method, as that of SbSI, a real ferroelectric, was in our tests."}, "notes": ["The remaining notes are on the crystal's structure and ground state.", "In our tests on oxides, the gap in r²SCAN with a U missed measured ones by 0.5 eV on average, and was about as often too wide as too narrow.", "r²SCAN+U can choose the wrong magnetic order, or give one to a crystal that really has none."], "values": {"spontaneous_polarisation_μC_per_cm2": 0}, "structure": {"cell": {"a": 4.896, "b": 4.982, "c": 5.366, "alpha": 62.64, "beta": 64.54, "gamma": 61.33}, "sites": [["Ni", "2i", 0.1519, 0.148, 0.0522], ["V", "2i", 0.3571, 0.3385, 0.4433], ["O", "2i", 0.0723, 0.4438, 0.2618], ["O", "2i", 0.265, 0.9367, 0.7364], ["O", "2i", 0.4596, 0.7284, 0.2599]], "relaxed_in": "r²SCAN+U (U = 2.4 eV on Ni and 1 eV on V)", "starting_structure": "a calculated one from the Materials Project"}, "ground_state": {"method": "r²SCAN+U", "program": "dft", "energy_above_hull_meV_per_atom": 12, "magnetic_order": "antiferromagnetic"}, "notes_on_the_results": {"notes": ["The polar starting structure relaxes into one that isn't polar, and so has nothing to reverse.", "The remaining notes are on the crystal's structure and ground state.", "The crystal's relaxation began in space group P1 with 10 atoms in the primitive cell, and ended within 0.03 Å of the higher symmetry of space group P-1."]}}